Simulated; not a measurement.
{"formula": "RbNd2CuSeS3", "space_group": "Cmcm", "property": "relaxed structure and formation energy", "method": {"name": "r²SCAN+rVV10", "program": "our DFT code"}, "notes": ["A learned potential took the relaxation's first steps, and DFT finished it. No distortion of lower symmetry was looked for, except any that an order of spins or orbitals brings, so the crystal may be unstable against one.", "The hull is built from a list of measured and predicted phases of these elements, in the same method. Most of those were relaxed by a learned potential and then loosely by DFT, which in a few left the potential's cell as it was.", "A label such as S1 counts that element's sites, in the structure's order.", "Our list of phases has no other structure of this formula, so none was compared.", "Nd is calculated as trivalent, with its 4f electrons held in the core, so their moment and levels are left out. Its PAW file is pslibrary's, regenerated with an added f projector that was set by agreement with VASP.", "Holding 4f in the core leaves false steps in formation energy from one lanthanide to the next. The energy above the hull mostly cancels these steps. A frozen 4f shell overstates the lanthanides' contraction. In our r²SCAN tests against measured cells, insulators' volumes were typically 2% too large with Pr or Nd and 1 to 2% too small with Dy to Tm, against 0.5% too large with Y, La or Lu.", "r²SCAN+rVV10 puts Cu's and Ag's filled d levels too high, so such a compound's gap is typically 0.6 to 1.1 eV too narrow, and can close."], "structure": {"cell": {"a": 4.104, "b": 14.148, "c": 14.092}, "sites": [["Rb", "4c", 0, 0.1151, 0.25], ["Nd", "8f", 0, 0.3658, 0.0576], ["Cu", "4c", 0, 0.8342, 0.25], ["Se", "4c", 0, 0.4329, 0.25], ["S", "4a", 0, 0, 0], ["S", "8f", 0, 0.2585, 0.6133]], "relaxed_in": "r²SCAN+rVV10", "before_relaxation": {"source": "a calculated one from the Open Quantum Materials Database", "space_group": "Cmcm", "cell": {"a": 4.123, "b": 14.252, "c": 14.22}, "sites": [["Rb", "4c", 0, 0.1149, 0.25], ["Nd", "8f", 0, 0.3658, 0.0578], ["Cu", "4c", 0, 0.8324, 0.25], ["Se", "4c", 0, 0.4318, 0.25], ["S", "4a", 0, 0, 0], ["S", "8f", 0, 0.2581, 0.6116]]}}, "values": {"formation_energy_eV_per_atom": -1.859, "energy_above_hull_meV_per_atom": 3, "band_gap_eV": 0.89, "gap_is_direct": false, "least_direct_gap_eV": 0.98, "density_g_per_cm3": 4.97, "volume_Å3_per_atom": 25.57, "magnetic_order_without_4f_moments": "none", "dimensions_of_bonding": 3, "is_polar": false, "nearest_neighbours_Å": {"Cu–S": 2.33, "Cu–Se": 2.48, "Nd–S": 2.81, "Rb–Se": 3.29}, "neighbours": {"Rb": "2 Se at 3.29 Å, 6 S (4 at 3.34 and 2 at 3.88 Å) and 2 Cu at 3.72 Å", "Nd": "5 S (2 at 2.81, 1 at 2.85 and 2 at 2.91 Å), 1 Se at 2.87 Å and 2 Cu at 3.43 Å [NdS₅Se octahedron, angles 84 to 96°]", "Cu": "2 S at 2.33 Å, 2 Se at 2.48 Å and 4 Nd at 3.43 Å [CuS₂Se₂ tetrahedron]", "Se": "2 Cu at 2.48 Å (112° apart), 2 Nd at 2.87 Å and 2 Rb at 3.29 Å", "S1": "4 Nd at 2.91 Å and 2 Rb at 3.88 Å", "S2": "1 Cu at 2.33 Å, 3 Nd (2 at 2.81 and 1 at 2.85 Å) and 2 Rb at 3.34 Å"}, "lowest_mixture_of_other_formulas": [{"formula": "RbNd2CuS4", "space_group": "Cmcm", "share_of_atoms": 0.5, "formation_energy_eV_per_atom": -1.897, "structure_is_from": "the Materials Project"}, {"formula": "NdCuS2", "space_group": "P2_1/c", "share_of_atoms": 0.25, "formation_energy_eV_per_atom": -1.632, "structure_is_from": "the Materials Project"}, {"formula": "RbNdSe2", "space_group": "R-3m", "share_of_atoms": 0.25, "formation_energy_eV_per_atom": -2.024, "structure_is_from": "the Materials Project"}], "energy_above_that_mixture_meV_per_atom": 3}, "notes_on_the_results": {"notes": ["Through its 1 Se and 5 S, Nd shares edges with 5 Nd and 2 Cu, and corners with 3 Nd (Nd–Se/S–Nd 141 to 180°) and 1 Cu. Through its 2 Se and 2 S, Cu shares edges with 4 Nd, and corners with 2 Nd and 2 Cu (Cu–Se–Cu 112°). That count leaves out Rb.", "The formation energy is relative to bcc Rb, double hcp Nd, fcc Cu, trigonal Se and orthorhombic S₈.", "No moments survive from a start with parallel spins.", "The band gap is indirect, from Γ to the zone-boundary point k = (0, 1, 0). The least direct gap lies at the zone-boundary point k = (0, 1, 0). Here k is in the reciprocal axes of the conventional cell."], "on_the_method": {"known_error": "On compounds with a large volume per atom in our tests, it missed measured formation enthalpies by 0.06 eV per atom and volumes by 1.7% on average. Its competing phases and elements may have used any of our builds. Put on one zero, their energies agreed within 0.13 meV per atom in nine of ten, but about one magnetic run in fifty ended in another state."}}, "run_times": {"relaxation_and_ground_state": ["The learned potential PET-OMat, first guess at the structure, which DFT may not use (16 atoms): 8 s on 4 vCPUs (Intel Xeon).", "Our DFT code, r²SCAN+rVV10 single point (16 atoms, 24 k-points, spin-polarised): 14 s on 4 vCPUs (AMD EPYC).", "Our DFT code, r²SCAN+rVV10 single point (16 atoms, 96 k-points): 13 s on 16 vCPUs (Intel Xeon).", "Our DFT code, r²SCAN+rVV10 relaxation (16 atoms, 48 k-points, 7 steps): 16 s on 16 vCPUs (Intel Xeon).", "Our DFT code, r²SCAN+rVV10 single point with band energies, 2 runs (16 atoms, 80 k-points): 10 s (bands at 8 k-points) and 17 s (bands at 84 k-points) on 16 vCPUs (Intel Xeon).", "Together these used 16 vCPU-minutes."]}}